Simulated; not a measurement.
{"title": "On fluorinated α-Al₂O₃(0001), with 10.2 F per nm², Sn(acac)₂ hands one acac to one Al atom, and leaves with one of the surface's halogen atoms", "sort": "barrier of a ligand exchange", "process": "A model of a step in thermal atomic layer etching. Materials and reagents are varied systematically, so this pair needn't be a known or workable etch.", "equation": "F* + Sn(acac)₂ → acac* + SnF(acac)", "notation": "A star marks what is bound to the surface. Each gas is the one written molecule, though some would condense or form dimers, as those of Al and Ga do strongly. acac is acetylacetonate.", "surface": "fluorinated α-Al₂O₃(0001), with 10.2 F per nm². The reacting atom is one of the top Al atoms, chosen for its bonds to F. It starts with 2 O and 2 F as neighbours, of which 1 F is terminal. Only paths that hand the ligand to that atom were searched.", "series": [{"series": "On fluorides and fluorinated surfaces, Sn(acac)₂ hands one acac to a metal atom, and leaves with one of the surface's halogen atoms", "what_changes": "the surface", "here": "fluorinated α-Al₂O₃(0001), with 10.2 F per nm²"}, {"series": "On surfaces of Al₂O₃ that end in a halide, Sn(acac)₂ hands one acac to a metal atom, and leaves with one of the surface's halogen atoms", "what_changes": "the face or the site", "here": "fluorinated α-Al₂O₃(0001), with 10.2 F per nm²"}, {"series": "On fluorinated α-Al₂O₃(0001), with 10.2 F per nm², a reagent hands one acac to one Al atom, and leaves with one of the surface's halogen atoms", "what_changes": "the reagent", "here": "Sn(acac)₂"}], "method": {"slab": "The slab was cut from the bulk crystal, with 4 Al–O₃–Al layers, of which the lowest is held. Some of the top layer's O were each exchanged for two F, at places that were sought with the learned potential PET-MAD and ranked in r²SCAN+rVV10. Its back has the same ending, which is held too. For this record DFT relaxed all but the 42 held atoms of the slab's 154 (Al₅₆O₇₀F₂₈), in a periodic cell of 12.58 by 12.58 Å at 120° (1.37 nm²) that is 32.5 Å high.", "dft": "Plane-wave PAW DFT, with a cutoff of 570 eV (around which the plane waves fade out), the Γ point alone, Gaussian smearing of 0.02 eV and a dipole correction. Each gas is one molecule in a box, at the same cutoff. Structures were converged on r²SCAN+rVV10's own forces, to 0.03 eV/Å unless a doubt says otherwise, by our optimiser, in which a learned potential only chooses the next point. Each energy is then a single point with a search for lower electronic states, magnetic ones included. The values in HSE06-D3(BJ), rev-vdW-DF2, RPBE and ωB97M-V are such single points on r²SCAN+rVV10's structures, and not those methods' own minima or saddles. RPBE has no dispersion term, so can put a state that dispersion binds, as it does a large adsorbed molecule, far too high.", "search": "Paths were searched with the potential PET-MAD (PET-MAD-S 1.6, learned from r²SCAN without spin), with D3(BJ) added. From 60 choices of reacting atoms it relaxed 224 poses with the bonds half made, tried to climb from 43 of them to saddles, and drove the bonds from 20 other starts, and found 14 paths, repeats included. The choices were of these sorts: Sn goes to a terminal F of the same Al atom; Sn goes to a terminal F that isn't bonded to that Al atom; Sn goes to a bridging F of the same Al atom; Sn goes to a bridging F that isn't bonded to that Al atom. 3 of the lowest paths were then tried in the DFT run that was kept. The record gives one that runs downhill from the gas if there is one, and otherwise the lowest, preferring those without side reactions. Each saddle has a negative curvature in DFT, and was followed down on both sides. A lower path, or another reaction altogether, may exist. Any barrier between the gas and the path's start wasn't searched for in DFT. Where a path's products lie above its saddle, it was ranked mostly by their energy in the potential. The potential also searched for deeper bound states, from about 30 starts in which the ligand had already passed.", "zero_point_terms": "They are harmonic, from the vibrations of 12 atoms at and around the reacting bonds, with all the others held. None is given for a value whose free molecule isn't wholly among those atoms.", "warnings": "The optimiser's points go through the program's interface for dynamics, which can warn of a trajectory's energy whenever the search jumps to an unrelated structure. A real change of electronic state at a given structure shows against its single point, and is then listed as a doubt."}, "known_errors": ["This sort missed our check against the temperatures at which chlorosilanes begin to exchange Cl for F on fluoride powders, which tests only an order. Over 14 cases, the path's highest point over the free reagent in r²SCAN+rVV10 put 16 of 22 like pairs (73%) in the measured order, where the mark was 75% and chance gives 50%. No other reagent or sort of surface was tested. Si(CH₃)₄, which doesn't react, lay above SiCl₄ on 5 of the 5 fluorides that have both values, where the mark was 5 of 6. No single step's measured barrier was found.", "A search with twice the effort and another seed led DFT to a highest saddle or a product over 0.1 eV lower in 8 of 28 repeated cases (by up to 1.19 eV), and to another sort of outcome in 3. On bare oxides alone, it found a lower one in 4 of 7. A finer k-mesh changed 14 cases' energies by 0.003 eV on average (0.4% of their mean size), and by at most 0.01.", "Molecules and crystals passed our check of the changes between like cases, against measured or tabulated enthalpies, which include the vibrations that these energies lack. r²SCAN+rVV10's mean errors, with their shares of the enthalpies' mean size, were 0.17 eV (5%) for 19 sublimations of halides, 0.10 eV (9%) for 13 gaseous dimers and adducts, 0.31 eV (33%) for 9 gas reactions that each exchange two to four F for Cl (half of it from InF₃ alone) and 0.33 eV (35%) for 4 reactions that form gaseous acetylacetonates. In the first two groups its values mostly lie above the enthalpies. On r²SCAN+rVV10's structures the four shares were 4, 8, 50 and 52% in HSE06-D3(BJ); 11, 10, 39 and 46% in rev-vdW-DF2; 43, 42, 41 and 53% in RPBE; 4, 5, 35 and 24% in ωB97M-V.", "Energies are electronic ones, extrapolated to no smearing, with no zero-point, thermal or entropy terms and no spin–orbit coupling. They hold for this slab and coverage, and the slab's size wasn't varied for this case."], "doubts": ["Some of these results are doubtful; see the notes after them."], "reacting_bonds": {"site_and_mechanism": "Sn goes to a terminal F of the same Al atom", "bonds_to_form": ["O176–Al144", "Sn155–F153"], "bonds_to_break": ["Sn155–O170", "Sn155–O176"], "bonds_free_to_break_or_stay": ["F153–Al144"]}, "outcome": "One saddle was found on the path. This path's largest rise is from the path's end to the products apart. Off this path, a larger rise is the leaving molecule's desorption (with any later settling of the surface), after the exchange, from the most strongly bound state that a separate search found.", "values": [{"quantity": "barrier, for a part of the step", "definition": "The energy of the saddle less that of the path's start.", "eV": {"r²SCAN+rVV10": 0.16, "HSE06-D3(BJ)": 0.15, "rev-vdW-DF2": 0.14, "RPBE": 0.12, "ωB97M-V": 0.14}, "agreement": "The slab's 4 methods with dispersion span 0.02 eV, or 12% of r²SCAN+rVV10's value.", "zero_point_term_to_add_eV": {"r²SCAN+rVV10": -0.01}}, {"quantity": "saddle's energy from the gas, for a part of the step", "definition": "The energy of the saddle less that of the reactants apart. It's negative where the saddle lies below the gas's level.", "eV": {"r²SCAN+rVV10": -0.39, "HSE06-D3(BJ)": -0.43, "rev-vdW-DF2": -0.23, "RPBE": 0.64, "ωB97M-V": -0.41}, "agreement": "The slab's 4 methods with dispersion agree on the sign, and span 0.20 eV, or 51% of r²SCAN+rVV10's value. RPBE, without dispersion, has the opposite sign to r²SCAN+rVV10."}, {"quantity": "reverse barrier, for a part of the step", "definition": "The energy of the saddle less that of the path's end.", "eV": {"r²SCAN+rVV10": 2.07, "HSE06-D3(BJ)": 2.02, "rev-vdW-DF2": 1.82, "RPBE": 1.02, "ωB97M-V": 2.1}, "agreement": "The slab's 4 methods with dispersion span 0.28 eV, or 14% of r²SCAN+rVV10's value.", "zero_point_term_to_add_eV": {"r²SCAN+rVV10": -0.03}}, {"quantity": "largest rise", "definition": "Each method's own largest rise from one state to a later one, between the reactants and the products, among the path's states that it calculated. In r²SCAN+rVV10 it's from the path's end to the products apart.", "eV": {"r²SCAN+rVV10": 1.06, "HSE06-D3(BJ)": 0.97, "rev-vdW-DF2": 0.78, "RPBE": 0.64, "ωB97M-V": 1.07}, "agreement": "The slab's 4 methods with dispersion span 0.29 eV, or 27% of r²SCAN+rVV10's value."}, {"quantity": "adsorption energy", "definition": "The energy of the path's start less that of the reactants apart. It's negative where the gas binds, before it reacts. Only places near the reacting sites were searched.", "eV": {"r²SCAN+rVV10": -0.54, "HSE06-D3(BJ)": -0.57, "rev-vdW-DF2": -0.37, "RPBE": 0.53, "ωB97M-V": -0.54}, "agreement": "The slab's 4 methods with dispersion agree on the sign, and span 0.20 eV, or 37% of r²SCAN+rVV10's value. RPBE, without dispersion, has the opposite sign to r²SCAN+rVV10."}, {"quantity": "reaction energy", "definition": "The energy of the products apart less that of the reactants apart. It's negative where the step releases energy. The surface after was relaxed from this path's end, and may not be in its lowest form.", "eV": {"r²SCAN+rVV10": -1.4, "HSE06-D3(BJ)": -1.47, "rev-vdW-DF2": -1.26, "RPBE": -0.92, "ωB97M-V": -1.43}, "agreement": "The slab's 4 methods with dispersion agree on the sign, and span 0.21 eV, or 15% of r²SCAN+rVV10's value. RPBE, without dispersion, has the same sign as r²SCAN+rVV10."}, {"quantity": "reaction energy before anything leaves", "definition": "The energy of the path's end less that of the reactants apart.", "eV": {"r²SCAN+rVV10": -2.46, "HSE06-D3(BJ)": -2.45, "rev-vdW-DF2": -2.05, "RPBE": -0.37, "ωB97M-V": -2.5}, "agreement": "The slab's 4 methods with dispersion agree on the sign, and span 0.45 eV, or 18% of r²SCAN+rVV10's value. RPBE, without dispersion, has the same sign as r²SCAN+rVV10."}, {"quantity": "desorption energy of what leaves", "definition": "The energy of the products apart less that of the path's end. It includes the surface's relaxation afterwards, and no barrier to it was searched for.", "eV": {"r²SCAN+rVV10": 1.06, "HSE06-D3(BJ)": 0.97, "rev-vdW-DF2": 0.78, "RPBE": -0.54, "ωB97M-V": 1.07}, "agreement": "The slab's 4 methods with dispersion agree on the sign, and span 0.29 eV, or 27% of r²SCAN+rVV10's value. RPBE, without dispersion, has the opposite sign to r²SCAN+rVV10."}, {"quantity": "reaction energy once the surface has settled", "definition": "The same equation's energy, with the surface after in the lowest form that a separate search found for the ligand on that atom. It was relaxed by DFT, at a cutoff of 570 eV throughout, and no path to it was calculated. This record's doubts don't cover that form.", "eV": {"r²SCAN+rVV10": -1.47, "rev-vdW-DF2": -1.34, "RPBE": -0.99, "HSE06-D3(BJ)": -1.55, "ωB97M-V": -1.5}, "agreement": "The slab's 4 methods with dispersion agree on the sign, and span 0.21 eV, or 14% of r²SCAN+rVV10's value. RPBE, without dispersion, has the same sign as r²SCAN+rVV10."}, {"quantity": "energy of the deepest bound state that a separate search found", "definition": "From the reactants apart. The potential proposed it, and DFT relaxed it. The way into it wasn't calculated. In it the exchange is done, and the molecule that is to leave is still adsorbed. It has the bonds Al144–O170 1.79, Al144–O176 1.82, Al145–F153 1.80, F150–Sn155 2.47, F153–Sn155 2.18, Sn155–O156 2.13 and Sn155–O162 2.09 Å.", "eV": {"r²SCAN+rVV10": -3.4, "HSE06-D3(BJ)": -3.45, "rev-vdW-DF2": -2.99, "RPBE": -1.52, "ωB97M-V": -3.43}, "agreement": "The slab's 4 methods with dispersion agree on the sign, and span 0.46 eV, or 14% of r²SCAN+rVV10's value. RPBE, without dispersion, has the same sign as r²SCAN+rVV10."}, {"quantity": "rise from that state", "definition": "The energy of the leaving gas and the surface that this state leaves (which is lower than the surface after the step), less that state's. It is the leaving molecule's desorption (with any later settling of the surface), after the exchange, from the most strongly bound state that a separate search found. It matters only if the molecule reaches that state. The other values count from the path's own states.", "eV": {"r²SCAN+rVV10": 1.93, "HSE06-D3(BJ)": 1.9, "rev-vdW-DF2": 1.65, "RPBE": 0.53, "ωB97M-V": 1.93}, "agreement": "The slab's 4 methods with dispersion span 0.28 eV, or 15% of r²SCAN+rVV10's value."}], "notes": ["Where two minima follow each other on the path, the saddle between them wasn't located. They can differ in conformation or in bonding.", "The first search's path had its top at -0.39 eV from the reactants apart in r²SCAN+rVV10, and a saddle at which none of the step's bonds was clearly changing. So the search was repeated from another seed. That gave a path whose saddles and end reach -0.38 eV, and whose reaction energy is -1.45 eV. It may have had no saddle, or a higher start. It was less sound or not clearly better, so this record gives the first. The first's reaction energy is -1.40 eV.", "No rate is given, since the barrier or the vibrations that were calculated don't support one."], "states": {"about": "All of these are r²SCAN+rVV10's, unless a key names another method. An atom's number is its place in the cell, and a bonded neighbour is any atom within about 1.3 times the sum of the covalent radii, which at a saddle can be a mere contact. Energies count from the surface before the step, with any arriving gas far away. An imaginary wavenumber is from DFT's curvature along a direction that the optimiser's model gave, so its size is a lower limit. Stiff vibrations are the harmonic ones above 1300 cm⁻¹, of the atoms around the reacting bonds alone. A slab's gap and edges are those of the whole thin slab at its k-points, surface states and underside included, so they aren't the material's own. Where a molecule has no bound empty level, its LUMO is a state of its box. The dipole is the whole cell's, and is positive where its positive end is on top. A bond is called parted once it's over a fifth longer than at first, so its atoms can still be bonded neighbours.", "in_order": [{"state": "the surface before the step", "is": "a minimum", "lengths_Å": {"F153–Al144": 1.63}, "bonded_neighbours_Å": {"Al144": "F153 1.63, F137 1.87, O130 1.75, O125 1.75", "F153": "Al144 1.63"}, "bader_charges_e": {"Al144": 2.6, "F153": -0.86}, "gap_eV": {"r²SCAN+rVV10": 6.53, "HSE06-D3(BJ)": 7.62}, "band_edges_from_the_vacuum_eV": {"r²SCAN+rVV10": {"highest_filled": -10.26, "lowest_empty": -3.73}, "HSE06-D3(BJ)": {"highest_filled": -11.18, "lowest_empty": -3.56}}, "dipole_e_Å": -0.01}, {"state": "the arriving gas", "is": "a molecule of SnC₁₀H₁₄O₄", "lengths_Å": {"Sn155–O170": 2.26, "Sn155–O176": 2.15}, "stiff_vibrations_per_cm": [1401, 1563], "bonded_neighbours_Å": {"Sn155": "O162 2.15, O176 2.15, O156 2.26, O170 2.26", "O170": "C171 1.26, Sn155 2.26", "O176": "C174 1.28, Sn155 2.15"}, "bader_charges_e": {"Sn155": 1.45, "O170": -1.24, "O176": -1.25}, "homo_lumo_gap_eV": {"r²SCAN+rVV10": 3.75, "HSE06-D3(BJ)": 4.62}}, {"state": "the path's start", "is": "a minimum", "energy_eV": -0.54, "lengths_Å": {"O176–Al144": 4.08, "Sn155–F153": 2.97, "Sn155–O170": 2.26, "Sn155–O176": 2.18, "F153–Al144": 1.63}, "stiff_vibrations_per_cm": [1390, 1555], "bonded_neighbours_Å": {"Al144": "F153 1.63, F137 1.87, O130 1.75, O125 1.75", "F153": "Al144 1.63", "Sn155": "O162 2.14, O176 2.18, O170 2.26, O156 2.31", "O170": "C171 1.26, Sn155 2.26", "O176": "C174 1.28, Sn155 2.18"}, "bader_charges_e": {"Al144": 2.6, "F153": -0.88, "Sn155": 1.48, "O170": -1.25, "O176": -1.25, "sum over the atoms from the gas": 0.05}, "gap_eV": {"r²SCAN+rVV10": 2.44, "HSE06-D3(BJ)": 3.07}, "dipole_e_Å": 0.41}, {"state": "the saddle", "is": "a saddle", "energy_eV": -0.39, "lengths_Å": {"O176–Al144": 3.15, "Sn155–F153": 2.77, "Sn155–O170": 2.28, "Sn155–O176": 2.21, "F153–Al144": 1.63}, "angles_deg": {"Sn155–O176–Al144": 97, "F153–Al144–O176": 57, "O170–Sn155–F153": 121, "O176–Sn155–F153": 63, "Al144–F153–Sn155": 132}, "imaginary_wavenumber_per_cm": 30, "stiff_vibrations_per_cm": [1363, 1550], "bonded_neighbours_Å": {"Al144": "F153 1.63, F137 1.92, O130 1.75, O125 1.76", "F153": "Al144 1.63", "Sn155": "O162 2.15, O176 2.21, O156 2.26, O170 2.28", "O170": "C171 1.26, Sn155 2.28", "O176": "C174 1.30, Sn155 2.21"}, "bader_charges_e": {"Al144": 2.6, "F153": -0.88, "Sn155": 1.47, "O170": -1.23, "O176": -1.26}, "gap_eV": {"r²SCAN+rVV10": 2.66, "HSE06-D3(BJ)": 3.29}, "dipole_e_Å": 0.57}, {"state": "intermediate 1", "is": "a minimum", "energy_eV": -2.0, "lengths_Å": {"O176–Al144": 1.76, "Sn155–F153": 2.34, "Sn155–O170": 2.17, "Sn155–O176": 3.89, "F153–Al144": 1.69}, "stiff_vibrations_per_cm": [1383, 1538], "bonded_neighbours_Å": {"Al144": "F153 1.69, O176 1.76, O130 1.78, O125 1.79", "F153": "Al144 1.69, Sn155 2.34", "Sn155": "O156 2.15, O170 2.17, O162 2.21, F153 2.34", "O170": "C171 1.29, Sn155 2.17", "O176": "C174 1.29, Al144 1.76"}, "bader_charges_e": {"Al144": 2.61, "F153": -0.87, "Sn155": 1.52, "O170": -1.27, "O176": -1.4}, "gap_eV": {"r²SCAN+rVV10": 3.3, "HSE06-D3(BJ)": 4.08}, "dipole_e_Å": 1.91, "other_bonds_since_the_reactants": "F137–Al144 parted"}, {"state": "the path's end", "is": "a minimum", "energy_eV": -2.46, "lengths_Å": {"O176–Al144": 1.82, "Sn155–F153": 2.17, "Sn155–O170": 2.72, "Sn155–O176": 4.33, "F153–Al144": 1.8}, "stiff_vibrations_per_cm": [1384, 1536], "bonded_neighbours_Å": {"Al144": "F153 1.80, O176 1.82, O125 1.84, O130 1.85, O170 1.93", "F153": "Al144 1.80, Sn155 2.17", "Sn155": "O162 2.11, O156 2.14, F153 2.17", "O170": "C171 1.29, Al144 1.93", "O176": "C174 1.28, Al144 1.82"}, "bader_charges_e": {"Al144": 2.61, "F153": -0.84, "Sn155": 1.52, "O170": -1.34, "O176": -1.36}, "gap_eV": {"r²SCAN+rVV10": 3.56, "HSE06-D3(BJ)": 4.41}, "dipole_e_Å": 2.2, "other_bonds_since_the_reactants": "Al144–O170 formed, and F137–Al144 parted"}, {"state": "the surface after the step", "is": "a minimum", "lengths_Å": {"O176–Al144": 1.81}, "stiff_vibrations_per_cm": [1365, 1526], "bonded_neighbours_Å": {"Al144": "O130 1.77, O125 1.78, O170 1.78, O176 1.81, F137 2.37", "O170": "C171 1.30, Al144 1.78", "O176": "C174 1.29, Al144 1.81"}, "bader_charges_e": {"Al144": 2.6, "O170": -1.38, "O176": -1.36}, "gap_eV": {"r²SCAN+rVV10": 3.92, "HSE06-D3(BJ)": 4.76}, "band_edges_from_the_vacuum_eV": {"r²SCAN+rVV10": {"highest_filled": -6.97, "lowest_empty": -3.06}, "HSE06-D3(BJ)": {"highest_filled": -7.48, "lowest_empty": -2.71}}, "dipole_e_Å": 1.37, "other_bonds_since_the_reactants": "Al144–O170 formed, and F137–Al144 parted"}, {"state": "the leaving gas", "is": "a molecule of SnC₅H₇O₂F", "lengths_Å": {"Sn155–F153": 1.96}, "bonded_neighbours_Å": {"F153": "Sn155 1.96", "Sn155": "F153 1.96, O156 2.13, O162 2.13"}, "bader_charges_e": {"F153": -0.76, "Sn155": 1.44}, "homo_lumo_gap_eV": {"r²SCAN+rVV10": 3.84, "HSE06-D3(BJ)": 4.66}}]}, "structures": {"about": "Positions in Å of the reacting groups and the atoms that hold them, with the vacuum along +z. The minima and saddles are r²SCAN+rVV10's. The slab is periodic in its plane, so two bonded atoms may be printed a cell apart.", "the path's start": "O125 6.86 0.42 14.74; O130 4.07 -0.04 14.75; F137 5.05 2.57 14.79; Al144 5.36 0.87 15.51; F153 5.27 1.17 17.10; Sn155 6.55 0.87 19.77; O156 8.48 1.69 18.82; C157 9.67 1.50 19.21; C158 10.77 2.14 18.40; C159 10.05 0.80 20.37; C160 9.19 0.30 21.35; C161 9.76 -0.39 22.55; O162 7.92 0.37 21.34; H163 11.73 1.67 18.57; H164 10.85 3.19 18.68; H165 10.51 2.09 17.34; H166 11.11 0.68 20.55; H167 9.39 0.09 23.45; H168 10.85 -0.40 22.56; H169 9.39 -1.42 22.57; O170 5.46 -0.83 20.79; C171 5.91 -2.00 20.98; C172 5.23 -2.80 22.05; C173 6.97 -2.57 20.26; C174 7.58 -2.00 19.14; C175 8.65 -2.78 18.44; O176 7.32 -0.84 18.65; H177 5.34 -2.28 23.00; H178 5.64 -3.81 22.14; H179 4.17 -2.86 21.83; H180 7.28 -3.57 20.53; H181 8.63 -3.84 18.69; H182 9.63 -2.37 18.71; H183 8.54 -2.66 17.36", "the saddle": "O125 6.86 0.42 14.77; O130 4.08 -0.03 14.79; F137 5.07 2.59 14.69; Al144 5.36 0.90 15.55; F153 5.18 1.68 16.98; Sn155 4.37 0.82 19.49; O156 6.37 1.87 19.54; C157 7.41 1.52 20.16; C158 8.71 2.06 19.65; C159 7.43 0.65 21.27; C160 6.29 0.09 21.86; C161 6.42 -0.72 23.11; O162 5.10 0.20 21.42; H163 9.50 2.05 20.40; H164 8.57 3.07 19.26; H165 9.04 1.43 18.82; H166 8.38 0.45 21.74; H167 5.73 -0.33 23.86; H168 7.44 -0.72 23.51; H169 6.12 -1.75 22.89; O170 3.42 -1.23 19.79; C171 4.07 -2.28 20.04; C172 3.32 -3.39 20.70; C173 5.44 -2.45 19.72; C174 6.16 -1.61 18.89; C175 7.59 -1.91 18.57; O176 5.69 -0.53 18.35; H177 2.94 -3.04 21.66; H178 3.93 -4.28 20.85; H179 2.45 -3.64 20.09; H180 5.92 -3.36 20.04; H181 7.89 -2.91 18.87; H182 8.22 -1.17 19.07; H183 7.75 -1.78 17.50", "the path's end": "O125 6.82 0.38 14.75; O130 4.14 -0.06 14.79; F137 5.04 2.72 14.70; Al144 5.45 0.44 15.99; F153 6.03 1.91 16.84; Sn155 4.61 3.09 17.99; O156 6.30 4.30 18.51; C157 7.14 4.17 19.46; C158 8.15 5.27 19.62; C159 7.15 3.10 20.38; C160 6.19 2.11 20.47; C161 6.29 1.06 21.53; O162 5.15 2.00 19.72; H163 8.14 5.63 20.65; H164 7.94 6.08 18.92; H165 9.14 4.87 19.41; H166 7.95 3.09 21.10; H167 5.43 1.14 22.19; H168 7.21 1.14 22.11; H169 6.23 0.07 21.06; O170 4.01 0.54 17.27; C171 3.81 -0.20 18.30; C172 2.55 0.05 19.05; C173 4.75 -1.11 18.78; C174 6.01 -1.24 18.20; C175 7.14 -1.85 18.95; O176 6.30 -0.78 17.04; H177 2.74 0.84 19.79; H178 2.22 -0.84 19.58; H179 1.77 0.40 18.38; H180 4.54 -1.63 19.70; H181 6.80 -2.49 19.76; H182 7.75 -1.04 19.37; H183 7.79 -2.42 18.28", "the deeper bound state": "O125 6.87 0.39 14.77; O130 4.08 -0.01 14.75; F137 5.06 2.62 14.66; Al144 5.41 0.63 15.73; Al145 0.93 2.21 15.70; F150 0.89 3.35 16.97; F153 1.19 0.96 16.95; Sn155 1.63 1.94 18.85; O156 1.41 -0.03 19.61; C157 0.32 -0.72 19.69; C158 0.50 -2.17 19.99; C159 -0.97 -0.19 19.54; C160 -1.28 1.15 19.33; C161 -2.71 1.60 19.32; O162 -0.43 2.09 19.16; H163 -0.44 -2.66 20.24; H164 1.21 -2.29 20.81; H165 0.94 -2.64 19.11; H166 -1.79 -0.88 19.62; H167 -2.87 2.23 20.19; H168 -3.40 0.76 19.33; H169 -2.89 2.22 18.44; O170 5.57 1.95 16.94; C171 5.58 1.89 18.23; C172 5.87 3.18 18.91; C173 5.32 0.72 18.93; C174 5.12 -0.51 18.28; C175 4.72 -1.72 19.04; O176 5.26 -0.65 17.02; H177 5.85 3.08 20.00; H178 5.15 3.94 18.58; H179 6.85 3.53 18.59; H180 5.27 0.75 20.01; H181 3.71 -1.99 18.70; H182 4.70 -1.55 20.11; H183 5.37 -2.55 18.78"}, "notes_on_the_results": {"doubts": ["Off the path, the search met a minimum at -1.95 eV in r²SCAN+rVV10, in which bonds have already changed (Sn155–O176 parted). So there may be an easier way, and no value counts from it.", "Sn155–O170 parted between intermediate 1 and the path's end, where no saddle was located, so the saddles given are those of other parts of the step.", "Another proposed path, which might be lower, came to nothing in DFT. The path has a hump, at which no saddle was found.", "The highest saddle lies 1.0 eV above the top of the potential's best path. Either the potential is that far off here, or DFT has lost a lower route.", "The potential also found a route to the products apart with no saddle, whose top it puts at -1.4 eV, so the gas may be able to leave without crossing this one.", "At the saddle none of the step's own bonds is clearly forming or breaking: each is either well beyond a bond's length or little changed by the unstable mode, in which O176 moves most. So it's either a very loose saddle or that of another motion on the way, such as a group's turning. Values that rest on it are this path's, and a better path may lie lower.", "The gas binds more strongly once one of its Sn–O bonds has opened, which the adsorption energy doesn't count."]}, "run_times": ["search for a molecule's low forms with the learned potential OrbMol-v2, 2 runs (16 to 29 atoms): 108 to 932 s each on 8 vCPUs (AMD EPYC).", "search for the step's paths with the learned potential PET-MAD and D3(BJ), 2 runs (183 atoms): 13,879 to 16,802 s each on 16 vCPUs (AMD EPYC).", "r²SCAN+rVV10 relaxation, with the learned potential PET-MAD choosing the steps, 21 runs (154 to 183 atoms): 94 to 509 s each on 16 vCPUs (AMD EPYC, Intel Xeon).", "r²SCAN+rVV10 single point, with a search for lower electronic states, 30 runs (154 to 183 atoms): 60 to 343 s each on 16 vCPUs (AMD EPYC, Intel Xeon).", "r²SCAN+rVV10 relaxation of a molecule in the DFT code, with the learned potential PET-MAD choosing the steps, 2 runs (29 atoms): 73 to 370 s each on 16 vCPUs (AMD EPYC).", "r²SCAN+rVV10 single point of a molecule in the DFT code, with a search for lower electronic states, 2 runs (29 atoms): 47 s each on 16 vCPUs (AMD EPYC).", "r²SCAN+rVV10 search for saddles and their ends in the DFT code, with the learned potential PET-MAD choosing the steps, 4 runs (183 atoms): 3,808 to 10,190 s each on 16 vCPUs (AMD EPYC, Intel Xeon).", "r²SCAN+rVV10 relaxation of a molecule in the DFT code, with the learned potential PET-MAD choosing the steps, 3 runs (16 atoms): 56 to 92 s each on 8 vCPUs (AMD EPYC, Intel Xeon).", "r²SCAN+rVV10 single point of a molecule in the DFT code, with a search for lower electronic states, 4 runs (16 atoms): 53 to 81 s each on 8 vCPUs (AMD EPYC, Intel Xeon).", "rev-vdW-DF2 single point of a molecule in the DFT code, with a search for lower electronic states, 2 runs (29 atoms): 32 to 41 s each on 16 vCPUs (AMD EPYC).", "RPBE single point of a molecule in the DFT code, with a search for lower electronic states, 2 runs (29 atoms): 17 to 22 s each on 16 vCPUs (AMD EPYC, Intel Xeon).", "HSE06-D3(BJ) single point of a molecule in the DFT code, with a search for lower electronic states, 4 runs (16 to 29 atoms): 10 to 19 s each on one H200.", "ωB97M-V single point of a molecule in the DFT code, with a search for lower electronic states, 2 runs (16 to 29 atoms): 19 to 26 s each on one H100.", "rev-vdW-DF2 single point of a molecule in the DFT code, with a search for lower electronic states, 2 runs (16 atoms): 34 to 44 s each on 8 vCPUs (AMD EPYC).", "RPBE single point of a molecule in the DFT code, with a search for lower electronic states, 2 runs (16 atoms): 20 to 27 s each on 8 vCPUs (AMD EPYC).", "rev-vdW-DF2 single point, with a search for lower electronic states, 7 runs (154 to 183 atoms): 64 to 348 s each on 16 vCPUs (AMD EPYC, AMD EPYC 9755, AMD EPYC 9R45, Intel Xeon).", "RPBE single point, with a search for lower electronic states, 7 runs (154 to 183 atoms): 48 to 305 s each on 16 vCPUs (AMD EPYC, AMD EPYC 9755, Intel Xeon).", "HSE06-D3(BJ) single point, with a search for lower electronic states, 2 runs (154 to 183 atoms): 435 to 539 s each on 16 vCPUs (AMD EPYC 9755, Intel Xeon).", "ωB97M-V single point, with a search for lower electronic states, 2 runs (154 to 183 atoms): 1,110 to 2,220 s each on 16 vCPUs (Intel Xeon).", "rev-vdW-DF2 single points on 5 structures in the DFT code, with a search for lower electronic states (183 atoms): 820 s on 16 vCPUs (AMD EPYC 9755).", "RPBE single points on 5 structures in the DFT code, with a search for lower electronic states (183 atoms): 418 s on 16 vCPUs (AMD EPYC 9755).", "HSE06-D3(BJ) single points on 5 structures in the DFT code, with a search for lower electronic states (183 atoms): 5,381 s on 16 vCPUs (Intel Xeon).", "ωB97M-V single points on 5 structures in the DFT code, with a search for lower electronic states (183 atoms): 14,770 s on 16 vCPUs (AMD EPYC 9755).", "r²SCAN+rVV10 force constants by finite differences in the DFT code, 17 runs (29 to 183 atoms): 294 to 1,980 s each on 16 vCPUs (AMD EPYC, AMD EPYC 9755, Intel Xeon).", "r²SCAN+rVV10 force constants by finite differences in the DFT code (16 atoms): 155 s on 8 vCPUs (AMD EPYC).", "HSE06-D3(BJ) single point, with a search for lower electronic states, 2 runs (154 to 167 atoms): 17 to 18 s each on one H200.", "ωB97M-V single point, with a search for lower electronic states, 2 runs (154 to 167 atoms): 31 to 37 s each on one H200.", "rev-vdW-DF2 single points on 6 structures in the DFT code, with a search for lower electronic states (183 atoms): 643 s on 16 vCPUs (Intel Xeon).", "RPBE single points on 6 structures in the DFT code, with a search for lower electronic states (183 atoms): 299 s on 16 vCPUs (AMD EPYC).", "HSE06-D3(BJ) single points on 6 structures in the DFT code, with a search for lower electronic states (183 atoms): 108 s on one H100.", "ωB97M-V single points on 6 structures in the DFT code, with a search for lower electronic states (183 atoms): 270 s on one H100.", "HSE06-D3(BJ) single point, with a search for lower electronic states, 3 runs (167 to 183 atoms): 20 to 29 s each on one H100.", "ωB97M-V single point, with a search for lower electronic states, 3 runs (167 to 183 atoms): 43 to 51 s each on one H100.", "search for bound states with the learned potential PET-MAD and D3(BJ) (183 atoms): 741 s on 16 vCPUs (AMD EPYC).", "search for low forms with the learned potential PET-MAD and D3(BJ) (167 atoms): 3,370 s on 16 vCPUs (AMD EPYC).", "r²SCAN+rVV10 relaxation of a molecule in the DFT code, with the learned potential OrbMol-v2 choosing the steps, 2 runs (16 to 29 atoms): 28 to 823 s each on 16 vCPUs (AMD EPYC).", "ωB97M-V single point of a molecule in the DFT code, with a search for lower electronic states, 2 runs (16 to 29 atoms): 23 to 29 s each on one H200."]}